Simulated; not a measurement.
{"material": "amorphous Bi₃₅Al₁₉Te₄₆ oxide", "family": "optical oxide films and glasses", "design": {"base": "Te", "second": "Al", "second_percent": 19, "third": "Bi", "third_percent": 35, "fourth": null, "fourth_percent": 0}, "nominal_atomic_percent": {"Al": 6.96, "Bi": 12.82, "O": 63.37, "Te": 16.85}, "method": "One cell of this glass, which learned potentials quenched from the melt and DFT then relaxed. One cell's values scatter about the glass's. Springs kept the hot anions from pairing. So fast a quench leaves more disorder than a real glass has, and the composition may really crystallise or unmix. VASP then calculated the cells in r²SCAN+rVV10 at one k-point, without spin. A cell counts as relaxed if no force is over 0.15 eV/Å. A learned potential proposes how the ions follow a strain or a field, and directions in which it slides are pinned. That can leave one cell's modulus a fifth too high. The moduli are Voigt's averages, an upper bound. Neighbours are counted within 1.32 times the cation's usual distance to its three nearest anions, and their means are over the cations. The mean bond length averages each kind of bond's median. The formation energy is from the elements' crystals and molecules, whose runs had their own cutoff and k-meshes, with no correction. The electrons' responses are plain r²SCAN's. ε∞ and the Born charges are from our DFT code, by perturbation theory on a 3×3×3 mesh, and the ions' part of κ from its r²SCAN+rVV10 forces at one k-point. For the charges and the ions' part, our DFT code first relaxed each cell's atoms and volume again, in r²SCAN+rVV10. ε∞, the other values and any relaxed structure shown are of the cells as VASP had relaxed them. The spectrum is VASP's, of independent electrons on a 2×2×2 mesh, with the empty bands raised by HSE06's shift. Tauc's line is fitted where α is 30,000 to 200,000 per cm, and no gap is given where it ends well below the cells' lowest transitions. The index is at 633 nm, from our DFT code's ε∞, with that spectrum's dispersion.", "check_against_measurements": {"summary": "Against measurements on dense films and bulk glasses of oxides and oxynitrides, this method's mean error, and its root-mean-square error in a change, were: density 1% low and 5% (45 cases); Young's modulus 18% low and 21% (29 cases); index 1% high and 3% (34 cases); dielectric constant κ 3% low and 37% (76 cases); Tauc gap 13% low and 23% (31 cases, and 1 with no value). Over amorphous materials of all sorts, they were 1% high and 2% for 50 bond lengths, and 1% high and 13% for 53 coordination numbers. No formation energy or thermal conductivity was compared. Those cases had ε∞, the Born charges and the forces from VASP, so the index and κ with our DFT code's haven't been compared with measurements.", "properties": {"density": {"bar": "met", "least_change_taken_as_resolved": "12%"}, "Young's modulus": {"bar": "missed, with an error in a change of 21% (23% among films), against a bar of 11% and 64% for predicting no change", "least_change_taken_as_resolved": "26%"}, "refractive index": {"bar": "missed, with an error in a change of 4.1% among films, against a bar of 3.5% and 19% for predicting no change", "least_change_taken_as_resolved": "7%"}, "dielectric constant κ": {"bar": "missed, with an error in a change of 37% (45% among films), against a bar of 15% and 90% for predicting no change", "least_change_taken_as_resolved": "57%"}, "Tauc gap": {"bar": "missed, with an error in a change of 23%, against a bar of 9% and 39% for predicting no change", "least_change_taken_as_resolved": "26%"}, "mean bond length": {"bar": "missed, with an error in a change of 2.7% among films, against a bar of 2% and 22% for predicting no change", "least_change_taken_as_resolved": "4%"}, "mean coordination number": {"bar": "missed, with an error in a change of 13% (15% among films), against a bar of 10% and 69% for predicting no change", "least_change_taken_as_resolved": "17%"}}}, "atoms_in_the_cell": {"Al": 7, "Bi": 13, "O": 64, "Te": 17}, "density_g_per_cm3": 6.243, "youngs_modulus_gpa": null, "mean_coordination": 4.459, "mean_bond_length_angstrom": 2.085, "formation_energy_ev_per_atom": -1.54, "static_dielectric_constant": 18.362, "refractive_index": 2.156, "tauc_gap_ev": 3.586, "bulk_modulus_gpa": null, "shear_modulus_gpa": null, "electronic_dielectric_constant": 4.383, "hse06_gap_between_levels_at_gamma_ev": 3.701, "failures": [], "structure_from_the_learned_potential": {"cubic_cell_side_angstrom": 11.774, "positions_angstrom": {"Al": [[0.544, 7.105, 5.639], [10.578, 4.177, 6.818], [2.14, 4.529, 5.054], [11.179, 8.481, 11.306], [5.044, 8.801, 2.455], [10.66, 10.098, 8.748], [0.649, 3.21, 9.2]], "Bi": [[5.935, 0.003, 0.889], [8.149, 0.303, 9.652], [0.315, 0.138, 10.818], [10.08, 3.274, 11.589], [6.143, 6.231, 3.674], [7.217, 10.286, 4.361], [2.025, 3.766, 0.937], [9.426, 10.494, 1.396], [2.247, 11.234, 3.105], [2.086, 9.128, 8.247], [7.651, 3.934, 9.104], [5.15, 6.963, 11.439], [1.639, 7.217, 1.778]], "O": [[6.029, 4.989, 11.73], [1.302, 4.636, 3.485], [11.168, 10.938, 2.727], [7.251, 7.434, 10.981], [11.577, 5.818, 1.613], [11.117, 3.261, 2.093], [1.19, 3.316, 5.951], [6.045, 8.385, 4.008], [10.995, 3.842, 8.444], [11.253, 5.739, 6.401], [3.708, 9.407, 3.607], [3.756, 6.777, 3.523], [8.017, 3.17, 0.975], [8.973, 8.954, 3.55], [5.022, 10.479, 11.134], [6.198, 3.674, 7.055], [5.76, 5.782, 8.797], [6.005, 2.746, 9.991], [3.405, 11.051, 7.703], [10.953, 10.17, 11.753], [5.509, 11.358, 5.638], [6.438, 3.595, 3.255], [10.331, 11.698, 9.608], [7.662, 9.138, 6.277], [10.177, 0.981, 1.082], [1.127, 1.085, 1.896], [9.736, 7.914, 0.384], [3.544, 11.373, 1.479], [9.188, 5.409, 10.781], [6.314, 10.521, 8.329], [3.582, 3.477, 11.181], [3.709, 8.65, 1.001], [8.751, 4.627, 6.885], [8.154, 2.101, 7.66], [2.091, 6.154, 5.689], [0.547, 0.577, 5.681], [2.891, 1.242, 4.193], [11.772, 8.047, 7.103], [0.99, 4.649, 10.666], [1.413, 6.794, 8.809], [2.185, 4.038, 8.54], [11.198, 7.137, 4.16], [10.898, 8.434, 9.558], [9.325, 0.212, 5.051], [7.858, 11.376, 11.654], [0.145, 2.293, 10.672], [2.809, 5.757, 0.833], [8.811, 9.877, 8.892], [7.294, 0.9, 2.692], [10.65, 10.458, 7.002], [10.07, 2.918, 5.653], [0.706, 10.404, 9.133], [3.777, 3.851, 4.868], [5.855, 6.334, 5.959], [9.115, 7.356, 7.77], [0.979, 7.972, 11.745], [5.796, 7.339, 1.646], [8.783, 2.358, 10.225], [3.308, 8.787, 9.981], [1.547, 8.479, 4.881], [3.851, 3.014, 2.167], [6.168, 10.173, 2.169], [8.473, 6.204, 3.797], [0.971, 1.662, 8.239]], "Te": [[4.978, 10.232, 7.033], [7.641, 8.628, 8.091], [10.939, 6.815, 8.322], [7.991, 2.64, 2.765], [9.378, 7.568, 4.754], [10.431, 0.49, 6.502], [2.418, 5.483, 9.74], [3.24, 10.033, 11.518], [8.087, 3.049, 6.045], [3.367, 7.965, 4.932], [11.189, 4.845, 3.168], [8.45, 6.519, 0.341], [4.427, 2.382, 3.826], [11.202, 1.089, 2.734], [5.398, 3.211, 11.715], [1.883, 1.651, 6.597], [5.032, 5.182, 7.192]]}}, "structure_relaxed_by_dft": {"cubic_cell_side_angstrom": 11.75, "positions_angstrom": {"Al": [[0.533, 7.097, 5.638], [10.543, 4.169, 6.826], [2.098, 4.499, 5.089], [11.204, 8.548, 11.28], [5.008, 8.752, 2.439], [10.658, 10.041, 8.632], [0.62, 3.228, 9.232]], "Bi": [[5.909, 11.682, 0.773], [8.18, 0.308, 9.598], [0.438, 0.149, 10.594], [10.065, 3.325, 11.625], [6.135, 6.175, 3.618], [7.168, 10.254, 4.303], [2.015, 3.684, 0.969], [9.474, 10.531, 1.398], [2.223, 11.203, 3.026], [2.12, 9.019, 8.147], [7.646, 3.933, 9.131], [5.227, 7.0, 11.329], [1.666, 7.18, 1.791]], "O": [[6.022, 4.99, 11.614], [1.26, 4.617, 3.518], [11.249, 10.939, 2.757], [7.336, 7.452, 10.913], [11.497, 5.807, 1.637], [11.104, 3.252, 2.13], [1.161, 3.28, 6.002], [6.018, 8.358, 3.994], [10.939, 3.829, 8.459], [11.235, 5.721, 6.407], [3.701, 9.404, 3.612], [3.743, 6.808, 3.465], [8.012, 3.304, 1.035], [8.949, 8.925, 3.547], [5.056, 10.153, 11.155], [6.191, 3.688, 7.07], [5.754, 5.854, 8.741], [5.975, 2.731, 9.967], [3.389, 10.992, 7.663], [11.028, 10.26, 11.703], [5.523, 11.37, 5.629], [6.443, 3.633, 3.292], [10.373, 11.67, 9.472], [7.622, 9.155, 6.286], [10.011, 1.023, 1.305], [1.098, 1.105, 1.833], [9.764, 7.987, 0.39], [3.525, 11.312, 1.364], [9.249, 5.451, 10.812], [6.3, 10.614, 8.331], [3.584, 3.438, 11.171], [3.61, 8.561, 1.039], [8.716, 4.644, 6.883], [8.13, 2.139, 7.693], [2.079, 6.139, 5.685], [0.538, 0.557, 5.751], [2.866, 1.231, 4.179], [11.736, 8.023, 7.116], [0.955, 4.642, 10.679], [1.368, 6.762, 8.837], [2.157, 4.044, 8.571], [11.14, 7.148, 4.182], [10.888, 8.427, 9.542], [9.33, 0.209, 4.94], [7.898, 11.299, 11.608], [0.142, 2.293, 10.707], [2.787, 5.697, 0.818], [8.817, 9.855, 8.838], [7.073, 0.963, 2.583], [10.588, 10.389, 6.878], [10.02, 2.908, 5.674], [0.728, 10.34, 8.954], [3.726, 3.816, 4.892], [5.843, 6.275, 5.901], [9.098, 7.352, 7.78], [1.021, 8.01, 11.723], [5.819, 7.336, 1.601], [8.753, 2.362, 10.276], [3.301, 8.65, 9.921], [1.554, 8.47, 4.905], [3.837, 2.999, 2.203], [6.118, 10.146, 2.157], [8.455, 6.187, 3.742], [0.983, 1.65, 8.307]], "Te": [[5.013, 10.245, 7.028], [7.638, 8.605, 8.079], [10.915, 6.793, 8.34], [7.942, 2.611, 2.764], [9.317, 7.542, 4.746], [10.361, 0.445, 6.447], [2.387, 5.475, 9.779], [3.225, 9.887, 11.453], [8.043, 3.071, 6.068], [3.375, 7.96, 4.908], [11.138, 4.836, 3.182], [8.501, 6.581, 0.359], [4.399, 2.363, 3.86], [11.22, 1.111, 2.808], [5.4, 3.216, 11.691], [1.862, 1.629, 6.643], [5.018, 5.186, 7.173]]}}, "notes_on_the_results": {"why_null": "Values of youngs_modulus_gpa, bulk_modulus_gpa and shear_modulus_gpa that aren't known to be sound are left out."}, "run_times": ["melt and quench on the learned potential PET-MAD-S 1.6, 6 runs (101 atoms): 7,364 to 9,084 s each on 4 vCPUs (AMD EPYC).", "r²SCAN response to a field in our DFT code, 8 runs (101 atoms): 31 to 40 s each on one H100.", "r²SCAN+rVV10 relaxation in our DFT code, 4 runs (101 atoms): 95 to 200 s each on 8 vCPUs (AMD EPYC, Intel Xeon).", "r²SCAN+rVV10 force constants in our DFT code, along moves proposed by the learned potential PET-MAD-S 1.6, 4 runs (101 atoms): 185 to 434 s each on 8 vCPUs (AMD EPYC, Intel Xeon)."]}